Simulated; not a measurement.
{"formula": "NaUIBr4", "space_group": "C2/m", "property": "band gap", "method": {"name": "HSE06, without phonons or spin–orbit coupling", "program": "dft", "known_error": "We have no test on such magnets, and in our tests on four magnetic dioxides of actinides HSE06 missed the measured gap by 0.3 eV on average."}, "notes": ["Whether the gap is direct is judged in the zone of the magnetic cell, which is twice as large as the crystal's primitive cell and folds its bands.", "Spin–orbit coupling, which is left out, splits a partly filled f shell, and may change this gap markedly.", "The remaining notes are on the crystal's structure and ground state.", "The ground state's moments on uranium are the spins alone, without the orbital moments that spin–orbit coupling brings. The real moments on uranium, and their order, may be quite different, or they may vanish.", "r²SCAN+U can choose the wrong magnetic order, or give one to a crystal that really has none."], "caution": "The crystal's structure or ground state is in some doubt; see the notes after the results.", "values": {"band_gap_eV": 2.91, "gap_type": "direct", "least_direct_gap_eV": 2.91, "band_gap_with_spin_orbit_eV": null, "sizes_of_the_largest_moments_within_atomic_spheres_μB": {"U": 1.94}}, "structure": {"cell": {"a": 12.997, "b": 9.354, "c": 10.585, "beta": 112.14}, "sites": [["Na", "4i", 0.1155, 0, 0.3954], ["U", "4i", 0.3621, 0, 0.7875], ["I", "4i", 0.3763, 0, 0.0868], ["Br", "4i", 0.1281, 0, 0.6794], ["Br", "4i", 0.3608, 0, 0.5289], ["Br", "8j", 0.1297, 0.2082, 0.1985]], "relaxed_in": "r²SCAN+U (U = 1 eV on uranium)", "starting_structure": "a calculated one from the Alexandria database"}, "ground_state": {"method": "r²SCAN+U", "program": "dft", "energy_above_hull_meV_per_atom": 40, "band_gap_eV": 1.66, "band_gap_with_spin_orbit_eV": 1.5, "magnetic_order": "antiferromagnetic", "kind_of_order_is_decided_in_this_method": false}, "notes_on_the_results": {"notes": ["HSE06 with spin–orbit coupling isn't set up here for magnets. The change that the coupling makes in r²SCAN+U would leave a gap of 2.74 eV, but what it does to this partly filled shell there needn't hold in HSE06.", "The remaining notes are on the crystal's structure and ground state.", "The magnetic order is undecided, since the lowest states are too close to rank with confidence.", "The ground state's band edges weren't searched for again with spin–orbit coupling, so its gap with that may be too wide."]}, "run_times": {"this_property": ["HSE06 single point with band energies, 2 runs (28 atoms, 4 k-points, bands at 6 k-points, spin-polarised): 22 to 42 min each on 32 vCPUs.", "PBEsol+U single point, 2 runs (28 atoms, 3 k-points, spin-polarised): 62 s to 11 min each on 4 vCPUs (Intel Xeon).", "PBEsol+U search for the lowest filling of the orbitals (28 atoms, 3 k-points, spin-polarised, light settings): 22 min on 4 vCPUs (Intel Xeon).", "Together these used 36 vCPU-hours."]}}